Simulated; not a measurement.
{"formula": "YZnAsO", "space_group": "P4/nmm", "property": "self-trapping of a carrier as a small polaron", "of": {"carrier": "electron"}, "method": {"name": "r²SCAN supercell at one k-point, searched from several distortions in PBEsol, with the carrier's self-interaction avoided by taking its energy from an orbital of the distorted, neutral cell and its forces from a run with a twentieth of it", "program": "VASP 6.6.1, with our DFT code for the permittivities", "known_error": "In 34 cases in oxides and halides, of which only three were free holes, it agreed with measurement on whether a carrier traps itself."}, "notes": ["A starting distortion around a single atom was calculated for Y and Zn, and for no other element.", "The remaining notes are on the crystal's structure and ground state.", "The gap in r²SCAN is typically 20 to 30% too narrow, by our tests."], "structure": {"origin_choice": 2, "cell": {"a": 3.938, "c": 8.88}, "sites": [["Y", "2c", 0.25, 0.25, 0.3783], ["Zn", "2a", 0.75, 0.25, 0], ["As", "2c", 0.25, 0.25, 0.8197], ["O", "2b", 0.75, 0.25, 0.5]], "relaxed_in": "r²SCAN", "starting_structure": "a calculated one from the Materials Project"}, "values": {"trapping_energy_eV": 0.0}, "ground_state": {"method": "r²SCAN", "program": "our DFT code", "energy_above_hull_meV_per_atom": 0, "magnetic_order": "none"}, "notes_on_the_results": {"notes": ["The supercell has 64 atoms, and its images lie 11.1 Å apart. In that cell, at one mean-value k-point, away from Γ, VASP relaxed three starting distortions with PBEsol, in which none bound the electron, and then the likeliest of them with r²SCAN. In r²SCAN, at that k-point, the undistorted cell's lowest empty orbital is 57% on Y, 22% on Zn and 17% on As, counting only what lies within spheres about the atoms, which would miss much of it if it is s-like.", "No self-trapped electron was found. From the likeliest starting structure it spread too far to count as localised in both functionals, even when the forces that it exerts on the atoms were artificially increased. So the trapping energy is given as 0. A large polaron, wider than the cell, isn't ruled out."]}, "run_times": {"this_property": ["Our DFT code, r²SCAN single point (8 atoms, 64 k-points): 6 s on 4 vCPUs (AMD EPYC).", "Our DFT code, r²SCAN DFPT Γ-point phonons, permittivity and Born charges with their ground state (8 atoms, 100 k-points, 500-point k-mesh for the density and further k-points of its own for the field's response): 59 s on 16 vCPUs (AMD EPYC)."]}}